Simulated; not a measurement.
{"formula": "InGaAsP", "space_group": "R3m", "property": "a calculation that gave no result", "of": {"calculation": "the electrons' response", "settings": {"functional": "hse06"}}, "method": {"name": "the electrons' response in HSE06, for the crystal as relaxed in r²SCAN+rVV10", "program": "dft"}, "caution": "The crystal's structure or ground state is in some doubt; see the notes after the results.", "structure": {"cell": {"a": 4.065, "c": 20.116}, "sites": [["In", "3a", 0, 0, 0], ["Ga", "3a", 0, 0, 0.4948], ["As", "3a", 0, 0, 0.6158], ["P", "3a", 0, 0, 0.1266]], "relaxed_in": "r²SCAN+rVV10", "starting_structure": "a calculated one from the Alexandria database"}, "ground_state": {"method": "r²SCAN+rVV10", "program": "dft", "energy_above_hull_meV_per_atom": 88, "magnetic_order": "none"}, "notes_on_the_results": {"notes": ["The hybrid's run starts from a semilocal one with whole bands filled, and that did not reach self-consistency, as can happen where it has no gap.", "The remaining notes are on the crystal's structure and ground state.", "In r²SCAN+rVV10, a gap as narrow as this crystal's is often half the real one, or less."]}, "run_times": {"this_calculation": ["HSE06 single point (4 atoms, 108 k-points): 12 s on 16 vCPUs (AMD EPYC).", "HSE06 DFPT permittivity and Born charges with their ground state, with its SCF unconverged, 2 runs (4 atoms, 108 k-points): 9 to 15 s each on 16 vCPUs (AMD EPYC).", "Together these used 9.6 vCPU-minutes."]}}